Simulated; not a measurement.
{"formula": "BaNiGa3", "space_group": "Cmcm", "property": "optical response and colour of a metal", "method": {"name": "r²SCAN", "program": "dft", "known_error": "In our tests on 21 metals, its reflectance near 633 nm missed the measured one by 4 percentage points in the median, but by 19 to 28 in copper, TiN and AuAl₂, and in an earlier test by 38 in VN."}, "notes": ["The spectrum is that of independent particles, without local fields or spin–orbit coupling. The free electrons' damping isn't calculated, but taken as 0.1 eV. The transitions between bands are smeared by 0.1 eV, and their lifetimes, which would smooth peaks and dips, are left out.", "A reflectance is a flat surface's at normal incidence, and the colour is that of its mirror reflection in daylight. They and ε are means over polarisations. The film is free-standing and has that mean ε, and the sunlight is AM1.5G. The sphere is far smaller than the wavelength, and a value for a range is a mean over photon energy.", "The lowest plasmon is taken as the first energy at which ε₁ rises through zero with an ε₂ under 2, or under 5 if that zero is sharp. The strongest peak of energy loss can lie far higher. Over 8 eV ε₁ often grazes zero, so the plasmon can be many eV wide, and another zero could have counted. Its energy hasn't been tested against measurement."], "values": {"unscreened_plasma_energy_of_free_electrons_eV": 4.01, "least_unscreened_plasma_energy_over_polarisations_eV": 3.53, "polarisation_of_plasmon_and_onset": "along c", "lowest_plasmon_eV": 11.79, "interband_onset_eV": null, "reflectance_percent": {"450 nm": 47, "550 nm": 54, "633 nm": 62, "650 nm": 63}, "permittivity_at_633_nm": {"ε1": -7.8, "ε2": 13}, "interband_ε2": {"0.5 eV": 92, "0.75 eV": 56, "1 eV": 38, "1.25 eV": 28, "1.5 eV": 25, "2 eV": 13, "3 eV": 12, "5 eV": 7.0}, "plasmonic_quality_−ε1/ε2_at_633_nm": 0.58, "colour_CIELAB": {"L*": 79, "a*": 3, "b*": 7, "C*": 8}, "sunlight_absorbed_by_an_opaque_piece_percent": 36, "daylight_through_a_10_nm_film_percent": 34, "width_of_hyperbolic_range_eV": 0.0, "absorption_of_a_small_sphere_in_water_um2_per_um3": {"400 to 700 nm": 21, "700 to 1350 nm": 4.7}, "mean_interband_ε2_from_800_to_2500_nm": 44}, "structure": {"cell": {"a": 6.375, "b": 10.318, "c": 6.351}, "sites": [["Ba", "4c", 0, 0.2356, 0.25], ["Ni", "4c", 0, 0.6217, 0.25], ["Ga", "4c", 0, 0.8599, 0.25], ["Ga", "8e", 0.2842, 0, 0]], "relaxed_in": "r²SCAN", "starting_structure": "a guess, made by putting other elements into a structure that a learned potential had relaxed, and scaling its cell"}, "ground_state": {"method": "r²SCAN", "program": "dft", "energy_above_hull_meV_per_atom": 104, "magnetic_order": "none"}, "notes_on_the_results": {"notes": ["The free electrons' plasma energy is 4.01 eV (4.0 along a, 3.5 along b and 4.5 along c). The plasmon is given for light polarised along c, where the crystal conducts best. With the transitions between bands, the lowest plasmon lies at 11.79 eV, where that polarisation's ε₁ rises through zero and ε₂, with the free electrons' part, is 0.62.", "For light polarised along c, the ε₂ of the transitions between bands is already over 1 at 0.3 eV, the lowest energy that is looked at, so no onset is given. A clear window, in which it stays under 1 just above the plasmon, is looked for only where the plasmon lies under 5 eV.", "The absorption of a small sphere of it in water has no strong, clear peak between 0.5 and 5 eV, but rises to 79 μm² per μm³ by 5 eV. The sphere's plasmon needs ε₁ near −3.5 and a small ε₂.", "From 3.45 eV to 4.77 eV, ε₁ is negative for one polarisation and positive for another, and that is the widest of several such stretches. But to count as hyperbolic it has to be larger in size than ε₂ in both, and no such range is 0.05 eV wide. Within that stretch it comes nearest at 4.60 eV, where ε is −2.8 + 6.2i along a, 0.65 + 8.3i along b and −3.0 + 7.1i along c."]}, "run_times": {"this_property": ["r²SCAN single point with independent-particle optics (10 atoms, 300 k-points, 150-point k-mesh for the optics, 149 bands, k·p interpolation between the k-points): 95 s on 4 vCPUs (AMD EPYC)."]}}